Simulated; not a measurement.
{"formula": "Pb4IF7", "space_group": "Cmcm", "property": "dielectric response", "method": {"name": "r²SCAN perturbation theory, at 0 K", "program": "dft", "known_error": "In our tests of r²SCAN on salts of Pb or Bi, without spin–orbit coupling, no electronic permittivity under 10 was compared with a measurement."}, "notes": ["The indices and the reflectance, at normal incidence, hold well below the gap and above the vibrations, and the polarisability is by Clausius and Mossotti's relation. A single permittivity is a mean over directions, and the single index and the reflectance follow from the mean electronic permittivity. The principal indices are listed lowest first, and the birefringence is their spread.", "Tensors have x along a and y in the plane of a and b, and a Born tensor is that of the atom at its site's listed position, with a row for each direction of the field. An element's sites are numbered in the structure's order.", "The listed frequencies are harmonic, at Γ and transverse, with each degenerate set given once, and a negative one is imaginary. Stability away from Γ wasn't calculated.", "The remaining notes are on the crystal's structure and ground state.", "Without spin–orbit coupling, the gap in r²SCAN of a halide of Tl or Pb is typically about 10% too narrow.", "With spin–orbit coupling a gap in r²SCAN is usually too narrow, so it needn't be nearer the real one than the gap without."], "caution": "Some of these results are doubtful; see the notes after them.", "values": {"static_permittivity": null, "electronic_permittivity": 3.98, "ionic_permittivity": null, "refractive_index": 2.0, "principal_refractive_indices": [1.944, 2.016, 2.026], "birefringence": 0.082, "reflectance_below_the_gap": 0.11, "electronic_polarisability_Å3_per_formula_unit": 27.2, "static_permittivity_tensor": null, "electronic_permittivity_tensor": [[4.07, 0, 0], [0, 3.78, 0], [0, 0, 4.1]], "born_charges_e": [{"site": "Pb1", "mean": 3.44, "tensor": [[3.15, 0, 0], [0, 3.74, 0], [0, 0, 3.44]]}, {"site": "Pb2", "mean": 3.44, "tensor": [[3.51, 0, 0], [0, 3.55, 0], [0, 0, 3.25]]}, {"site": "Pb3", "mean": 3.51, "tensor": [[3.67, 0, 0], [0, 3.06, 0], [0, 0, 3.8]]}, {"site": "Pb4", "mean": 3.37, "tensor": [[3.46, 0, 0], [0, 3.33, 0], [0, 0, 3.32]]}, {"site": "I", "mean": -1.65, "tensor": [[-1.82, 0, 0], [0, -1.25, 0], [0, 0, -1.9]]}, {"site": "F1", "mean": -1.7, "tensor": [[-1.19, 0, 0], [0, -2.68, 0], [0, 0, -1.23]]}, {"site": "F2", "mean": -1.69, "tensor": [[-1.75, 0, 0], [0, -1.6, 0.29], [0, 0.15, -1.72]]}, {"site": "F3", "mean": -1.76, "tensor": [[-1.82, -0.14, 0.51], [-0.18, -1.64, 0.29], [0.54, 0.27, -1.81]]}], "infrared_active_frequencies_cm-1": [-35, 20, 38, 49, 50, 52, 60, 77, 84, 88, 95, 98, 102, 111, 126, 133, 147, 179, 184, 194, 207, 207, 236, 261, 280, 281, 304, 355, 364], "permittivity_that_each_adds": null, "other_optical_frequencies_cm-1": [22, 35, 36, 41, 44, 50, 55, 64, 70, 70, 79, 80, 90, 95, 99, 103, 117, 117, 122, 128, 144, 154, 159, 174, 180, 188, 190, 190, 200, 247, 248, 257, 261, 268, 271, 274, 281, 323, 348, 368], "highest_polar_longitudinal_frequency_cm-1": 376}, "structure": {"cell": {"a": 6.093, "b": 24.964, "c": 6.018}, "sites": [["Pb", "4c", 0, 0.0465, 0.25], ["Pb", "4c", 0, 0.4414, 0.25], ["Pb", "4c", 0, 0.6737, 0.25], ["Pb", "4c", 0, 0.848, 0.25], ["I", "4c", 0, 0.2502, 0.25], ["F", "4c", 0, 0.9387, 0.25], ["F", "8e", 0.2744, 0, 0], ["F", "16h", 0.2327, 0.3795, 0.5197]], "relaxed_in": "r²SCAN", "starting_structure": "a calculated one from the Materials Project"}, "ground_state": {"method": "r²SCAN", "program": "dft", "energy_above_hull_meV_per_atom": 2, "magnetic_order": "none"}, "notes_on_the_results": {"notes": ["The static permittivity is too unsure to count as a result. A vibration at Γ is imaginary, at 35i cm⁻¹, so in r²SCAN the crystal would distort, unless zero-point motion or heat holds it. The ions' response holds only at a minimum. Moving the atoms along the vibration at 35i cm⁻¹ would lower the space group to Cmc2_1. From the electrons and the real vibrations alone, the static permittivity would be 155 along a, 32.1 along b and 25.9 along c, with a mean of 70.9. That leaves out a polar vibration that came out imaginary or at zero, so a real crystal's value may be far higher for a field along that vibration's dipole.", "The lowest optical vibration's kinetic energy is 79% Pb and 17% F, and the highest one's 94% F.", "By site, the lowest vibration's kinetic energy is 71% Pb1.", "The structure's symmetry forbids piezoelectricity."]}, "run_times": {"this_property": ["r²SCAN DFPT Γ-point phonons, permittivity and Born charges with their ground state (24 atoms, 20 k-points, further k-points of its own for the field's response): 2.2 min on 4 vCPUs (AMD EPYC 9R45)."]}}